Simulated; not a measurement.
{"series": "TiCl4* + Si* → TiCl3* + SiCl*, on the clean faces of conductors", "what_changes": "the face", "about": "These values are gathered from the members' own records, and the series may have further members that aren't given here. A pair of members is compared in the methods that have both. The methods disagree on it if two put it in opposite orders, each by more than any stated margin, and it's otherwise too close to tell if one is within that margin. Signs are counted likewise. A percentage is null where the mean size is within the margin. Agreement between methods doesn't show that they're right.", "quantities": [{"quantity": "the reaction's energy, in eV", "methods_and_checks": ["Plane-wave PAW DFT. rev-vdW-DF2 made the structures and vibrations, from starts that learned potentials proposed, and r²SCAN+rVV10, optB88-vdW and RPBE are single points on those structures. optB88-vdW is close kin to rev-vdW-DF2, so their agreement shows little, and RPBE has no dispersion, so it binds large fragments too weakly. A star marks what is adsorbed. Each fragment is alone in its cell on a clean face, where a film that grows is crowded and rough. Energies are electronic, with no zero-point energy unless they say so. Against 9 binding energies of H, O and small molecules on Ru, Rh and Ir, derived from measurements, the mean absolute error was 0.33 eV (29% of the mean size) in rev-vdW-DF2, 0.49 (43%) in r²SCAN+rVV10, 0.33 (29%) in optB88-vdW and 0.29 (25%) in RPBE. In rev-vdW-DF2, all of them were too strong. RPBE's error is mostly that of NH₃ and two alkanes, which it binds too weakly or not at all. In rev-vdW-DF2, 7 differences between them of over 0.2 eV (0.61 on average) were 25% off, and 100% had the right sign. So rev-vdW-DF2 missed our pass mark (0.2 eV and 25%, with differences under 50% off and 85% right in sign). Trends between faces are barely tested. No measured case had a halogen, a precursor or a large ligand, or was on Mo or a compound. In all 26 whole reactions that were checked against tabulated enthalpies (of metal halides, carbonyls and RuO₄), all four methods put the way from the gaseous precursor to the film too far uphill, by a mean 1.6 to 1.9 eV a molecule (47% to 57% of the mean size). Their spread doesn't show this error, and how it's shared among the steps is unknown."], "members": [{"member": "C49-TiSi₂(021)", "note": "TiCl4* is taken as it lands from the gas, with no full bond from its Ti to the slab. A form with one may be much lower, and may be the one in which it lands on another face. TiCl3* moves an atom of the slab by 1.33 Å, so it doesn't simply lie on the face as that was cut.", "rev-vdW-DF2": -1.22, "r²SCAN+rVV10": -1.34, "optB88-vdW": -1.06, "RPBE": -0.39}, {"member": "C54-TiSi₂(111)", "note": "Si* moves an atom of the slab by 0.77 Å, so it doesn't simply lie on the face as that was cut.", "rev-vdW-DF2": -0.11, "r²SCAN+rVV10": -0.05, "optB88-vdW": -0.08, "RPBE": -0.43}, {"member": "C54-TiSi₂(131)", "rev-vdW-DF2": 0.02, "r²SCAN+rVV10": -0.09, "optB88-vdW": -0.05, "RPBE": -0.54}, {"member": "TiSi(210)", "rev-vdW-DF2": 0.11, "r²SCAN+rVV10": 0.18, "optB88-vdW": 0.09, "RPBE": 0.05}, {"member": "Ti₅Si₃(0001)", "note": "TiCl4* has no spin in r²SCAN+rVV10, which would make the slab a stronger magnet. Its energy includes rev-vdW-DF2's change with spin less the clean slab's, of -0.01 eV. TiCl4* had the program's warning on its electronic state: unconfirmed state. Si* has no spin in r²SCAN+rVV10, which would make the slab a stronger magnet. Its energy includes rev-vdW-DF2's change with spin less the clean slab's, of -0.01 eV. Si* had the program's warning on its electronic state: unconfirmed state. TiCl3* has no spin in r²SCAN+rVV10, which would make the slab a stronger magnet. Its energy includes rev-vdW-DF2's change with spin less the clean slab's, of -0.03 eV. TiCl3* had the program's warning on its electronic state: changed order, unconfirmed state. SiCl* has no spin in r²SCAN+rVV10, which would make the slab a stronger magnet. Its energy includes rev-vdW-DF2's change with spin less the clean slab's, of -0.01 eV. SiCl* had the program's warning on its electronic state: unconfirmed state.", "rev-vdW-DF2": -0.82, "r²SCAN+rVV10": -0.77, "optB88-vdW": -0.72, "RPBE": -0.7}], "agreement": {"margin": 0.05, "all methods but RPBE": {"on_each_member's_sign": {"agree": 3, "disagree": 0, "too_close_to_tell": 2}, "on_each_pair's_order": {"agree": 9, "disagree": 0, "too_close_to_tell": 1}}, "all methods": {"on_each_member's_sign": {"agree": 2, "disagree": 0, "too_close_to_tell": 3}, "on_each_pair's_order": {"agree": 6, "disagree": 3, "too_close_to_tell": 1}}, "r²SCAN+rVV10 against rev-vdW-DF2": {"on_each_member's_sign": {"agree": 3, "disagree": 0, "too_close_to_tell": 2}, "on_each_pair's_order": {"agree": 9, "disagree": 0, "too_close_to_tell": 1}, "mean_difference": -0.01, "mean_absolute_difference_as_percent_of_the_mean_size": 18.0, "mean_absolute_difference_in_changes_between_members_as_percent_of_their_mean_size": 15.7}, "optB88-vdW against rev-vdW-DF2": {"on_each_member's_sign": {"agree": 4, "disagree": 0, "too_close_to_tell": 1}, "on_each_pair's_order": {"agree": 9, "disagree": 0, "too_close_to_tell": 1}, "mean_difference": 0.04, "mean_absolute_difference_as_percent_of_the_mean_size": 16.7, "mean_absolute_difference_in_changes_between_members_as_percent_of_their_mean_size": 16.6}, "RPBE against rev-vdW-DF2": {"on_each_member's_sign": {"agree": 3, "disagree": 0, "too_close_to_tell": 2}, "on_each_pair's_order": {"agree": 6, "disagree": 3, "too_close_to_tell": 1}, "mean_difference": 0.002, "mean_absolute_difference_as_percent_of_the_mean_size": 82.9, "mean_absolute_difference_in_changes_between_members_as_percent_of_their_mean_size": 92.0}}}, {"quantity": "the barrier, as the rise from the reactants to the highest of them, the top and the products, in eV", "methods_and_checks": ["Plane-wave PAW DFT. rev-vdW-DF2 made the structures and vibrations, from starts that learned potentials proposed, and r²SCAN+rVV10, optB88-vdW and RPBE are single points on those structures. optB88-vdW is close kin to rev-vdW-DF2, so their agreement shows little, and RPBE has no dispersion, so it binds large fragments too weakly. A star marks what is adsorbed. Each fragment is alone in its cell on a clean face, where a film that grows is crowded and rough. Energies are electronic, with no zero-point energy unless they say so. Against 15 barriers of small molecules on Ru, Rh, Ir and NiAl, derived from measurements (three are those of functionals that match molecular beams, one of them RPBE), the mean absolute error was 0.41 eV (46% of the mean size) in rev-vdW-DF2, 0.50 (55%) in r²SCAN+rVV10, 0.35 (39%) in optB88-vdW and 0.16 (18%) in RPBE. On average rev-vdW-DF2 put the 7 from the gas 0.56 eV (77%) too low, the 5 splittings on the surface 0.29 eV (31%) too low and the 3 recombinations 0.28 eV (22%) too high. In rev-vdW-DF2, 29 differences between them of over 0.2 eV (0.87 on average) were 58% off, and 86% had the right sign. So rev-vdW-DF2 missed our pass mark (0.2 eV and 25%, with differences under 50% off and 85% right in sign). RPBE met it. Trends between faces are barely tested. No measured case had a halogen, a precursor or a large ligand, or was on Mo or a silicide. In all 26 whole reactions that were checked against tabulated enthalpies (of metal halides, carbonyls and RuO₄), all four methods put the way from the gaseous precursor to the film too far uphill, by a mean 1.6 to 1.9 eV a molecule (47% to 57% of the mean size). Their spread doesn't show this error, and how it's shared among the steps is unknown."], "members": [{"member": "C49-TiSi₂(021)", "note": "TiCl4* is taken as it lands from the gas, with no full bond from its Ti to the slab. A form with one may be much lower, and may be the one in which it lands on another face. TiCl3* moves an atom of the slab by 1.33 Å, so it doesn't simply lie on the face as that was cut. ", "rev-vdW-DF2": 0.27, "r²SCAN+rVV10": 0.34, "optB88-vdW": 0.39, "RPBE": 0.72}, {"member": "C54-TiSi₂(111)", "note": "Si* moves an atom of the slab by 0.77 Å, so it doesn't simply lie on the face as that was cut.", "rev-vdW-DF2": 0.55, "r²SCAN+rVV10": 0.55, "optB88-vdW": 0.59, "RPBE": 0.55}, {"member": "C54-TiSi₂(131)", "rev-vdW-DF2": 0.92, "r²SCAN+rVV10": 1.03, "optB88-vdW": 0.89, "RPBE": 0.73}, {"member": "TiSi(210)", "note": "The minimum just before the top, with the reactants side by side, lies 0.12 eV below them apart, so the barrier from there is that much higher.", "rev-vdW-DF2": 0.86, "r²SCAN+rVV10": 0.91, "optB88-vdW": 0.88, "RPBE": 0.91}, {"member": "Ti₅Si₃(0001)", "note": "On the lowest proposed path DFT couldn't converge this step's saddle, so the barrier is only an estimate, which may be too high or too low. TiCl4* has no spin in r²SCAN+rVV10, which would make the slab a stronger magnet. Its energy includes rev-vdW-DF2's change with spin less the clean slab's, of -0.01 eV. TiCl4* had the program's warning on its electronic state: unconfirmed state. Si* has no spin in r²SCAN+rVV10, which would make the slab a stronger magnet. Its energy includes rev-vdW-DF2's change with spin less the clean slab's, of -0.01 eV. Si* had the program's warning on its electronic state: unconfirmed state. TiCl3* has no spin in r²SCAN+rVV10, which would make the slab a stronger magnet. Its energy includes rev-vdW-DF2's change with spin less the clean slab's, of -0.03 eV. TiCl3* had the program's warning on its electronic state: changed order, unconfirmed state. SiCl* has no spin in r²SCAN+rVV10, which would make the slab a stronger magnet. Its energy includes rev-vdW-DF2's change with spin less the clean slab's, of -0.01 eV. SiCl* had the program's warning on its electronic state: unconfirmed state. The top has no spin in r²SCAN+rVV10, which would make the slab a stronger magnet. Its energy includes rev-vdW-DF2's change with spin less the clean slab's, of -0.03 eV. The top had the program's warning on its electronic state: unconfirmed state.", "rev-vdW-DF2": 0.6, "r²SCAN+rVV10": 0.75, "optB88-vdW": 0.67, "RPBE": 0.71}], "agreement": {"margin": 0.05, "all methods but RPBE": {"on_each_member's_sign": {"agree": 5, "disagree": 0}, "on_each_pair's_order": {"agree": 8, "disagree": 0, "too_close_to_tell": 2}}, "all methods": {"on_each_member's_sign": {"agree": 5, "disagree": 0}, "on_each_pair's_order": {"agree": 4, "disagree": 2, "too_close_to_tell": 4}}, "r²SCAN+rVV10 against rev-vdW-DF2": {"on_each_member's_sign": {"agree": 5, "disagree": 0}, "on_each_pair's_order": {"agree": 9, "disagree": 0, "too_close_to_tell": 1}, "mean_difference": 0.076, "mean_absolute_difference_as_percent_of_the_mean_size": 11.9, "mean_absolute_difference_in_changes_between_members_as_percent_of_their_mean_size": 22.4}, "optB88-vdW against rev-vdW-DF2": {"on_each_member's_sign": {"agree": 5, "disagree": 0}, "on_each_pair's_order": {"agree": 8, "disagree": 0, "too_close_to_tell": 2}, "mean_difference": 0.044, "mean_absolute_difference_as_percent_of_the_mean_size": 8.8, "mean_absolute_difference_in_changes_between_members_as_percent_of_their_mean_size": 21.7}, "RPBE against rev-vdW-DF2": {"on_each_member's_sign": {"agree": 5, "disagree": 0}, "on_each_pair's_order": {"agree": 4, "disagree": 2, "too_close_to_tell": 4}, "mean_difference": 0.084, "mean_absolute_difference_as_percent_of_the_mean_size": 25.0, "mean_absolute_difference_in_changes_between_members_as_percent_of_their_mean_size": 86.3}}}]}